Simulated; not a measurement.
{"formula": "Mg3In2Sn3", "space_group": "C2", "property": "Mössbauer parameters", "of": {"nucleus": "119Sn"}, "method": {"name": "r²SCAN", "program": "dft", "known_error": "In our tests its isomer shifts missed 27 measured ones by 0.12 mm/s on average, and its splittings were typically a quarter off, and too large for tin(II)."}, "notes": ["The parameters are for atoms at rest. Velocities are for the γ ray of 23.87 keV. The splitting has the sign of eQVzz, for the excited level's tabulated quadrupole moment Q of −132 mb (Stone, IAEA, INDC(NDS)-0833, 2021). A site's number counts its element's sites in the structure's order.", "The isomer shift is against CaSnO₃ or SnO₂, from the density at the nucleus by a straight line that is fitted to the measured shifts of 27 sites. How well it ranks similar crystals hasn't been tested.", "Spin–orbit coupling is left out, which can move the gradients at and beside In and Sn. In our tests it moved some heavy elements' by next to nothing, and Bi's in Bi₂Se₃ by over half.", "Where the asymmetry is near 1, the signs and Vzz's axis say little.", "The remaining notes are on the crystal's structure and ground state.", "r²SCAN puts grey tin, the reference for Sn, about 0.1 eV per atom too far below white tin, the metal (against the real difference in Mehl et al., arXiv:2010.07168). So a metal's formation energy can be about 0.1 eV too high for each Sn atom, as our fit to measured intermetallics also finds, with a wide scatter. That changes its energy above the hull only where elemental Sn is a competing phase."], "values": {"sites": {"Sn1": {"isomer_shift_mm_per_s": 2.49, "quadrupole_splitting_mm_per_s": 1.54, "Vzz_1e21_V_per_m2": -18.6, "asymmetry": 0.13, "Vzz_axis": "at 34° to its shortest bond (to Mg)"}, "Sn2": {"isomer_shift_mm_per_s": 2.57, "quadrupole_splitting_mm_per_s": -1.25, "Vzz_1e21_V_per_m2": 13.3, "asymmetry": 0.93, "Vzz_axis": "at 85° to its shortest bond (to Mg)"}}, "mean_isomer_shift_mm_per_s": 2.54}, "structure": {"cell": {"a": 7.181, "b": 9.631, "c": 5.825, "beta": 96.78}, "sites": [["Mg", "2a", 0, 0, 0], ["Mg", "4c", 0.1726, 0.3009, 0.199], ["In", "4c", 0.2345, 0.1981, 0.7074], ["Sn", "2b", 0, 0.9217, 0.5], ["Sn", "4c", 0.1071, 0.5291, 0.7718]], "relaxed_in": "r²SCAN", "starting_structure": "a calculated one from the Alexandria database"}, "ground_state": {"method": "r²SCAN", "program": "dft", "energy_above_hull_meV_per_atom": 149, "magnetic_order": "none"}, "notes_on_the_results": {"notes": ["By Löwdin's projections, Sn1's valence shell holds 1.65 s and 3.02 p electrons, of which the p orbital along the axis of Vzz holds 1.30 electrons, and the two across it 0.86 each on average; Sn2's valence shell holds 1.67 s and 2.90 p electrons, of which the p orbital along the axis of Vzz holds 0.78 electrons, and the two across it 1.06 each on average. These counts move charge from anions to cations, so they compare only between sites with like neighbours, and to about 0.03 electron. In our tests such counts followed large changes of a gradient, but not always those of about 10%. In a few test crystals an s electron was worth about +3.6 mm/s of shift, and a p electron −0.4.", "The remaining notes are on the crystal's structure and ground state.", "Another structure of this formula, one from Alexandria in space group Immm, lies 52 meV per atom below the crystal."]}, "run_times": {"this_property": ["r²SCAN single point with electric field gradients, 2 runs (8 atoms): 13 s (972 k-points) and 52 s (2,016 k-points) on 16 vCPUs.", "r²SCAN single point (8 atoms, 490 k-points): 31 s on 16 vCPUs (Intel Xeon).", "Together these used 26 vCPU-minutes."]}}